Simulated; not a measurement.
{"property": "binding energies and charge levels of a defect pair", "host": "β-Ga₂O₃", "formula": "Ga2O3", "space_group": "C2/m", "defect": "F on a site of O next to a vacancy of Ga", "symbol": "F_O–v_Ga", "method": "The defects' values and the gaps are calculated by DFT, and not measured. The main ones are the hybrid HSE06's, with PBE0's and r²SCAN's beside them where those were obtained. The program is the DFT code, a plane-wave PAW code, at 420 eV, with one mean-value k-point in each supercell. In every functional the cell is held at r²SCAN's lattice, and the host's sites and the distances between them are r²SCAN's. At each charge r²SCAN relaxed many starts in the small cell (sites, bonds made or broken, spins and random moves), and the best of those in the main cell. HSE06 then relaxed the best few at the charges that might be stable, with further starts where a carrier might settle on one atom. PBE0, whose gap is wider, relaxed HSE06's lowest states again. Charged cells have Kumagai and Oba's correction (Phys. Rev. B 89, 195205), by our own code, with the static permittivity. Band edges are the perfect crystal's in the same functional, a hybrid's from a coarse mesh plus r²SCAN's change to a fine one, and they aren't shifted to the measured gap. As a check of the size, r²SCAN's lowest structures were relaxed again in the large cell. There is no spin–orbit coupling, dispersion term or vibrational energy. Each run's spin is collinear and fixed. Open shells with no net spin were tried only on dangling bonds in a covalent crystal, or where some moments had turned over by themselves. Holes on separate anions were mostly tried only with parallel spins, so their net spin is undecided.", "known_error": "Against 60 measured levels of pairs, most of them in Si and none a deep one in an oxide, this method's HSE06 missed by 0.09 eV on average and by at most 0.42, so close levels or spins may be in the wrong order, and 14 of the 60 came out metastable or at or beyond a band's edge. Against 18 measured binding energies HSE06 missed by 0.21 eV on average and by at most 0.74, nearly always binding too strongly. Other functionals' values weren't checked against measurements. Levels in wide-gap oxides and nitrides are probably less sure, since they move with the share of exact exchange. The large cell moved about 95% of r²SCAN's levels and bindings by 0.09 eV or less, though it tends to move a layered host's further. Searching 61 defects again, with three times the random moves, found a lower state in HSE06 for 5 of them, by 0.2 to 0.5 eV, and at 7 of 183 stable charges.", "definitions": "The two parts are nearest neighbours of their kinds of site, and an interstitial lies beside its partner or on an atom beside it. A binding energy is the separate parts' energy less the pair's, so it's positive where they attract. At a fixed charge the parts share it in the cheapest way that their counted states allow, which may leave a hole (h⁺) or an electron (e⁻) to the crystal. At a given Fermi level each has its own stable charge, and electrons come and go at that level. A neutral defect is the lowest of its neutral state and its charged ones with their carriers given to the crystal, at the band's edge or self-trapped. Each charge has the lowest sites, shape and spin that were found for it, so a level may join states on unlike sites. Levels are thermodynamic. Stable charges, structures and unlabelled values are HSE06's. A level at or just beyond an edge is of a localised state, and may lie inside the real gap, above all where HSE06's is too narrow. Another functional's values are for the same charges, from its own valence band, and may lie outside its own gap. They're left out where no such state was obtained in it, or its lowest isn't counted. A state isn't counted if a carrier has over 30% of its weight spread on the far half of the atoms, so shallow, hydrogen-like levels are missing, and such a donor or acceptor shows as charged across the gap. Nor is one in which the host breaks down at an extreme charge, by joining its anions with more holes than the parts bring or by further atoms leaving their sites, though most that have a milder charge's shape do count, as do most pairs with v_O at +2. Such states weren't searched in full. A state's energy is its cell's less the perfect cell's, with its electrons exchanged at the valence band's top and no reservoir for its atoms. Its nearest atoms are in Å from its middle. An atom's moment is the spin in its share of the cell, which can be a neighbour's dangling bond's. A small v is a vacancy.", "notes_with_values_in_HSE06_unless_they_name_another_method": ["Some of these results are doubtful; see the notes after them."], "band_gap_eV": {"HSE06": 4.18, "PBE0": 4.9, "r2SCAN": 3.03}, "binding_energies": {"at_fixed_charge": [{"reaction": "F_O(+1) + v_Ga(0) → F_O–v_Ga(+1)", "binding_eV": {"HSE06": 0.8, "PBE0": 0.82, "r2SCAN": 1.04, "r2SCAN_in_the_large_cell": 1.04}}, {"reaction": "F_O(+1) + v_Ga(-1) → F_O–v_Ga(0)", "binding_eV": {"HSE06": 1.2, "PBE0": 1.19, "r2SCAN": 1.32, "r2SCAN_in_the_large_cell": 1.32}}, {"reaction": "F_O(+1) + v_Ga(-2) → F_O–v_Ga(-1)", "binding_eV": {"HSE06": 2.07, "PBE0": 2.08, "r2SCAN": 2.14, "r2SCAN_in_the_large_cell": 2.12}}, {"reaction": "F_O(+1) + v_Ga(-3) → F_O–v_Ga(-2)", "binding_eV": {"HSE06": 2.12, "PBE0": 2.11, "r2SCAN": 2.12, "r2SCAN_in_the_large_cell": 2.17}}], "by_fermi_level_in_HSE06": [{"fermi_level": "the host's own trapped hole's", "reaction": "F_O(+1) + v_Ga(+2) + 2 e⁻ → F_O–v_Ga(+1)", "doubt": "Undecided, since in HSE06 it would move by -0.4 eV with the rearranged states that aren't counted.", "binding_eV": {"HSE06": -0.77}}, {"fermi_level": "mid-gap", "reaction": "F_O(+1) + v_Ga(-2) + e⁻ → F_O–v_Ga(-2)", "binding_eV": {"HSE06": 2.08}}, {"fermi_level": "the conduction band's bottom", "reaction": "F_O(+1) + v_Ga(-3) → F_O–v_Ga(-2)", "binding_eV": {"HSE06": 2.12}}], "between_neutral_defects_in_HSE06": {"binding_eV": {"HSE06": 4.0}, "with_their_carriers_in_the_crystal": ["F_O(+1)"]}}, "stable_charges_in_HSE06": [1, 0, -1, -2], "charge_transition_levels": [{"transition": "(+1/0)", "above_valence_band_eV": {"HSE06": 0.99, "PBE0": 1.39, "r2SCAN": 0.16, "r2SCAN_in_the_large_cell": 0.17}, "below_conduction_band_in_HSE06_eV": 3.2}, {"transition": "(0/-1)", "above_valence_band_eV": {"HSE06": 1.19, "PBE0": 1.58, "r2SCAN": 0.47, "r2SCAN_in_the_large_cell": 0.49}, "below_conduction_band_in_HSE06_eV": 2.99}, {"transition": "(-1/-2)", "above_valence_band_eV": {"HSE06": 2.08, "PBE0": 2.49, "r2SCAN": 1.28, "r2SCAN_in_the_large_cell": 1.25}, "below_conduction_band_in_HSE06_eV": 2.1}], "parts_alone": {"F_O": {"stable_charges_in_HSE06": [1], "charge_transition_levels": []}, "v_Ga": {"stable_charges_in_HSE06": [2, 1, -1, -2, -3], "charge_transition_levels": [{"transition": "(+2/+1)", "above_valence_band_eV": {"HSE06": 0.36, "PBE0": 0.74}, "below_conduction_band_in_HSE06_eV": 3.83}, {"transition": "(+1/-1)", "above_valence_band_eV": {"HSE06": 1.54, "PBE0": 1.92, "r2SCAN": 0.55, "r2SCAN_in_the_large_cell": 0.54}, "below_conduction_band_in_HSE06_eV": 2.64}, {"transition": "(-1/-2)", "above_valence_band_eV": {"HSE06": 2.06, "PBE0": 2.47, "r2SCAN": 1.3, "r2SCAN_in_the_large_cell": 1.28}, "below_conduction_band_in_HSE06_eV": 2.12}, {"transition": "(-2/-3)", "above_valence_band_eV": {"HSE06": 2.13, "PBE0": 2.52, "r2SCAN": 1.25, "r2SCAN_in_the_large_cell": 1.3}, "below_conduction_band_in_HSE06_eV": 2.05}], "levels_of_metastable_charges_between": [{"transition": "(+1/0)", "above_valence_band_eV": {"HSE06": 1.69, "PBE0": 2.08, "r2SCAN": 0.66, "r2SCAN_in_the_large_cell": 0.64}, "below_conduction_band_in_HSE06_eV": 2.49}, {"transition": "(0/-1)", "above_valence_band_eV": {"HSE06": 1.39, "PBE0": 1.76, "r2SCAN": 0.44, "r2SCAN_in_the_large_cell": 0.44}, "below_conduction_band_in_HSE06_eV": 2.8}]}}, "states": [{"method": "HSE06", "charge": 1, "stable_for_fermi_levels_eV": [0.0, 0.99], "net_spin_μB": 3, "structure": "One F lies on a 3-fold site of O, with 2 Ga at 1.96 Å and 1 O at 2.54 Å. A 4-fold site of Ga is empty, 1.91 Å from the F. Its largest moments, in μB, are 0.89 on O, 0.89 on O and 0.86 on O.", "energy_eV": {"HSE06": 3548.041}, "of_which_Kumagai_Oba_correction_eV": -0.02, "nearest_atoms": ["F -0.23 0.00 -0.93", "O 1.22 1.49 1.34", "O 1.23 -1.49 1.33", "Ga 0.13 1.55 -2.07", "Ga 0.13 -1.55 -2.08", "O -1.22 0.00 2.34", "O 0.29 0.00 -3.41"], "next_state_found": {"method": "HSE06", "higher_by_eV": {"HSE06": 0.0}, "net_spin_μB": 1, "structure": "One F lies on a 3-fold site of O, with 2 Ga at 1.96 Å and 1 O at 2.54 Å. A 4-fold site of Ga is empty, 1.91 Å from the F. Its largest moments, in μB, are 0.89 on O, -0.88 on O and 0.86 on O. With opposed moments it may be a broken-symmetry stand-in, in which case the true spin state and the gaps to other spins may differ."}}, {"method": "HSE06", "charge": 0, "stable_for_fermi_levels_eV": [0.99, 1.19], "net_spin_μB": 2, "structure": "One Ga lies between the sites, with 6 O at 1.89 to 2.03 Å. One F lies on a 3-fold site of O, with 2 Ga at 1.95 to 1.96 Å and 1 O at 2.54 Å. A 4-fold site of Ga is empty, 1.82 Å from the Ga and 1.91 Å from the F. A 4-fold site of Ga is empty, 1.80 Å from the Ga and 5.50 Å from the F. The two empty sites are 3.61 Å apart. Those two atoms are 3.71 Å apart. Its largest moments, in μB, are 0.94 on O, 0.50 on O and 0.50 on O.", "energy_eV": {"HSE06": 3549.029}, "of_which_Kumagai_Oba_correction_eV": 0, "nearest_atoms": ["Ga 0.29 0.11 0.88", "F -0.86 -0.04 -2.64", "O -0.07 1.40 2.23", "O 0.65 1.42 -0.43", "O 0.00 -1.54 1.99", "O 0.57 -1.54 -0.22", "O 1.48 -0.04 4.37", "Ga -0.51 -1.58 -3.78", "O 2.30 -0.03 1.09", "O -1.72 -0.03 0.68", "Ga -0.51 1.53 -3.78", "O -0.36 -0.05 -5.13"], "next_state_found": {"method": "HSE06", "higher_by_eV": {"HSE06": 0.11}, "net_spin_μB": 2, "structure": "One F lies on a 3-fold site of O, with 2 Ga at 1.96 Å and 1 O at 2.53 Å. A 4-fold site of Ga is empty, 1.92 Å from the F. Its largest moments, in μB, are 0.88 on O and 0.88 on O."}}, {"method": "HSE06", "charge": -1, "stable_for_fermi_levels_eV": [1.19, 2.08], "net_spin_μB": 1, "structure": "One Ga lies between the sites, with 6 O at 1.96 to 2.04 Å. One F lies on a 3-fold site of O, with 2 Ga at 1.95 to 1.96 Å and 1 O at 2.53 Å. A 4-fold site of Ga is empty, 1.81 Å from the Ga and 1.93 Å from the F. A 4-fold site of Ga is empty, 1.80 Å from the Ga and 5.53 Å from the F. The two empty sites are 3.61 Å apart. Those two atoms are 3.73 Å apart. Its largest moments, in μB, are 0.93 on O.", "energy_eV": {"HSE06": 3550.222}, "of_which_Kumagai_Oba_correction_eV": 0.319, "nearest_atoms": ["Ga 0.29 0.00 0.89", "F -0.87 0.00 -2.66", "O -0.06 1.42 2.21", "O -0.07 -1.42 2.20", "O 0.65 -1.43 -0.40", "O 0.65 1.43 -0.40", "O 1.52 -0.01 4.39", "Ga -0.50 -1.55 -3.77", "Ga -0.50 1.57 -3.78", "O -1.73 0.00 0.68", "O 2.32 0.00 1.09", "O -0.35 -0.01 -5.13"], "next_state_found": {"method": "HSE06", "higher_by_eV": {"HSE06": 0.55}, "net_spin_μB": 1, "structure": "One Ga lies between the sites, with 6 O at 1.88 to 2.16 Å. One Ga lies between the sites, with 6 O at 1.91 to 2.06 Å. One F lies on a 3-fold site of O, with 2 Ga at 1.95 Å and 1 O at 2.53 Å. A 4-fold site of Ga is empty, 2.01 Å from the Ga, 1.89 Å from the Ga and 5.50 Å from the F. A 4-fold site of Ga is empty, 4.66 Å from the Ga, 1.72 Å from the Ga and 1.91 Å from the F. A 4-fold site of Ga is empty, 1.61 Å from the Ga and 4.55 Å from the Ga. Its largest moments, in μB, are 0.85 on O."}}, {"method": "HSE06", "charge": -2, "stable_for_fermi_levels_eV": [2.08, 4.18], "net_spin_μB": 0, "structure": "One Ga lies between the sites, with 6 O at 1.87 to 2.20 Å. One Ga lies between the sites, with 6 O at 1.92 to 2.05 Å. One F lies on a 3-fold site of O, with 2 Ga at 1.96 Å and 1 O at 2.54 Å. A 4-fold site of Ga is empty, 2.06 Å from the Ga, 1.87 Å from the Ga and 5.51 Å from the F. A 4-fold site of Ga is empty, 4.70 Å from the Ga, 1.74 Å from the Ga and 1.91 Å from the F. A 4-fold site of Ga is empty, 1.57 Å from the Ga and 4.54 Å from the Ga.", "energy_eV": {"HSE06": 3552.306}, "of_which_Kumagai_Oba_correction_eV": 0.897, "nearest_atoms": ["Ga -0.15 -0.01 2.46", "Ga 0.66 0.01 -0.64", "F -0.46 0.02 -4.09", "O 0.31 -1.37 0.82", "O 0.32 1.37 0.82", "O -1.84 0.00 1.67", "O 1.04 -1.45 -1.82", "O 1.03 1.47 -1.82", "O -0.32 1.50 3.64", "O -0.31 -1.51 3.65", "O 1.71 -0.01 2.95", "O -1.33 0.00 -0.85", "O 2.69 0.00 -0.36", "Ga -0.10 -1.55 -5.21", "Ga -0.10 1.57 -5.24", "O -2.84 0.00 4.84", "O 0.06 0.01 -6.58"], "next_state_found": {"method": "HSE06", "higher_by_eV": {"HSE06": 0.14}, "net_spin_μB": 0, "structure": "One Ga lies between the sites, with 6 O at 1.96 to 2.05 Å. One F lies on a 3-fold site of O, with 2 Ga at 1.95 to 1.96 Å and 1 O at 2.53 Å. A 4-fold site of Ga is empty, 1.82 Å from the Ga and 1.93 Å from the F. A 4-fold site of Ga is empty, 1.79 Å from the Ga and 5.52 Å from the F. The two empty sites are 3.61 Å apart. Those two atoms are 3.74 Å apart."}}], "search": {"charges_tried": [-4, -3, -2, -1, 0, 1, 2], "r2SCAN_relaxations_in_the_small_cell": 476, "r2SCAN_relaxations_in_the_main_cell": 41, "HSE06_relaxations": 34}, "host_crystal": {"lattice": "relaxed in r²SCAN", "primitive_cell_Å": ["0.0000 3.0389 0.0000", "-1.3883 0.0000 5.6397", "6.1273 -1.5195 0.0024"], "atoms_Å": ["Ga 0.7000 0.0000 1.6630", "Ga 4.0390 1.5195 3.9792", "Ga 3.9246 0.0000 1.0480", "Ga 0.8144 1.5195 4.5941", "O 1.1667 0.0000 3.4363", "O 3.5723 1.5195 2.2059", "O 2.0360 0.0000 0.3591", "O 2.7030 1.5195 5.2830", "O 5.0319 0.0000 4.2674", "O -0.2929 1.5195 1.3748"], "static_permittivity_in_r2SCAN_xx_yy_zz": [10.2, 10.4, 12.2], "supercells": {"small": {"atoms": 80, "nearest_image_Å": 9.5}, "main": {"atoms": 170, "nearest_image_Å": 12.6, "matrix": [[-2, -2, -1], [-4, 1, 0], [1, -1, -2]], "k_point": [0.23, -0.188, -0.083]}, "large": {"atoms": 340, "nearest_image_Å": 16.3}}}, "notes_on_the_results": {"notes_with_values_in_HSE06_unless_they_name_another_method": ["F_O–v_Ga(+1) has another spin within 0.1 eV, so its spin is undecided.", "F_O–v_Ga(+2) has a state in which atoms of the host have joined or left their sites to take the further holes, which isn't counted. It would lie under the less positive charges for a Fermi level below 0.53 eV.", "v_Ga(+2) is metastable: in r²SCAN the same atoms are 1.02 eV lower as another defect, which isn't counted and wasn't itself searched. There: One O lies 0.50 Å from a 4-fold site of Ga, with 2 O at 1.31 to 1.42 Å. A 3-fold site of O is empty, 1.91 Å from the O. Of the host's other atoms, these have drawn together: Ga–O from 3.29 to 2.23 Å. Its largest moments, in μB, are 0.39 on O, 0.32 on O, 0.11 on O and 0.10 on O.", "v_Ga(+2) has another spin within 0.1 eV, so its spin is undecided.", "v_Ga(+2) has more bonds between the host's anions than at -3, so its further holes may be held by the rearranged host as much as by the defect.", "v_Ga(+1) is metastable: in r²SCAN the same atoms are 0.23 eV lower as another defect, which isn't counted and wasn't itself searched. There: One O lies 0.60 Å from a 4-fold site of Ga, with 1 O at 1.26 Å. A 3-fold site of O is empty, 1.71 Å from the O. Its largest moments, in μB, are 1.00 on O, 0.52 on O and 0.28 on O.", "v_Ga(+1) has more bonds between the host's anions than at -3, so its further holes may be held by the rearranged host as much as by the defect.", "v_Ga(-2) has more of the host's atoms off their sites than at -3, so its further carriers may be held by the rearranged host as much as by the defect.", "In r²SCAN, at some Fermi levels, the atoms of v_Ga are lower as another defect of charge +2, which isn't counted. There: One O lies 0.50 Å from a 4-fold site of Ga, with 2 O at 1.31 to 1.42 Å. A 3-fold site of O is empty, 1.91 Å from the O. Of the host's other atoms, these have drawn together: Ga–O from 3.29 to 2.23 Å. Its largest moments, in μB, are 0.39 on O, 0.32 on O, 0.11 on O and 0.10 on O.", "v_Ga(+2) has a state in which atoms of the host have joined or left their sites to take the further holes, which isn't counted. It would lie under the less positive charges for a Fermi level below 1.06 eV. The state that is given lies 0.71 eV above it.", "In HSE06 the host traps a hole by itself, 0.24 eV from the band's edge, so a further one that a defect holds no more than 0.05 eV deeper isn't counted."]}, "run_times": ["search of many r²SCAN relaxations, four at a time, in the small cell, 12 runs (79 to 80 atoms): 859 to 3,541 s each on 16 vCPUs (AMD EPYC).", "r²SCAN relaxation, in the main cell, 42 runs: 52 to 616 s each on 8 vCPUs (AMD EPYC).", "HSE06 band edges, in the primitive cell (10 atoms): 16 s on 32 vCPUs (AMD EPYC).", "r²SCAN band edges, in the primitive cell, 2 runs (10 atoms): 4 to 44 s each on 32 vCPUs (AMD EPYC).", "HSE06 relaxation, in the main cell, 35 runs: 7 to 24 s each on one H100.", "r²SCAN relaxation, in the large cell: 58 s on 32 vCPUs (AMD EPYC).", "r²SCAN relaxation, in the large cell, 5 runs: 6 to 12 s each on one H100.", "PBE0 relaxation, in the main cell, 6 runs: 6 to 11 s each on one H100.", "PBE0 band edges, in the primitive cell (10 atoms): 13 s on 32 vCPUs (AMD EPYC)."]}